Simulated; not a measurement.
{"capacitor": "A film of polar (Pca2₁) Hf₀.₅Zr₀.₅O₂ (001), 8 cation planes thick, at the polar bulk's lattice, between W(110) electrodes, with Ga in place of all the outermost cations and 1/2 O removed for each outermost cation at the top face", "model": "It's a periodic stack at 0 K, which starts as one domain with abrupt, coherent interfaces, though the search may move their outermost anions. One slab of the electrode joins the film's top to the next image's bottom, which shorts the capacitor. The cell's area is 79.2 Å², each plane has 6 of the film's cations, and the electrodes are strained onto it. The alloy is one ordered arrangement, with the same composition in every layer, so its gap can differ from a random alloy's. Unless a change is named, the film starts stoichiometric, with each face ending in half of a plane of O, one for each outermost cation. Polarisation is counted from the cubic fluorite's, with every O kept between its two planes of cations.", "method": "Plane-wave PAW DFT in VASP 6.6.1 at 520 eV, with 2 irreducible k-points, Gaussian smearing of 0.15 eV and no spin. For each face the learned potential PET-MAD proposed structures, from a basin-hopping search of the registry and the outermost atoms' places, at one orientation of the electrode. Where it found several low ones, they were ranked by three DFT steps each, in a film of 6 cation planes whose middle was held as in the bulk. The whole stack's atoms and its third cell vector were then relaxed in r²SCAN+rVV10, with PET-MAD proposing the steps. Every other method is a single point on that structure. A barrier is the distance from the Fermi level to the film's band edge, extrapolated to its outermost cations along the straight line of the electrostatic potential at its middle's atoms, whose slope is the field. In a polar (001) fluorite that line is fitted with a tail from each face, which falls to 31% a plane, so its field is the one that the middle would have without the faces' distortions. r²SCAN+rVV10's edges are those of a crystal that repeats the film's middle, on a Γ-centred mesh and without spin–orbit coupling. Each other method's edges are those, moved by its difference from r²SCAN+rVV10 in the bulk. r²SCAN+rVV10, PBEsol, LDA and RPBE, whose gaps are too small, are each self-consistent in the whole stack. The values with HSE06's edges keep r²SCAN+rVV10's potential and Fermi level in the stack. The polarisation is the Berry phase of the crystal that repeats the middle, and the displacement field adds the electrons' response to the film's field, by PBEsol's optical permittivity. A layer's offset is null where it lacks a fifth or more of the bulk's anions. A contact is a pair within 1.2 times the sum of its covalent radii, and isn't a bond where anions lie between two metals.", "known_errors": "These ideal interfaces miss our marks against measured ones, which are rough, oxidised and full of defects. Our 52 barriers with HSE06's edges are a mean of 0.6 eV (28%) off, counting three that we couldn't calculate as wholly wrong, and their changes between electrodes 0.47 eV (94%), with 71% of signs right. In GaN the Fermi level always came out too near the valence band, by up to 1.2 eV. In our own tests, HSE06 in the whole stack differed from its edges alone by a mean of 0.15 eV, and by up to 0.7 (25%). An electrode twice as thick moved two stacks' barriers by up to 0.07 eV (3%), and Quantum ESPRESSO matched VASP's PBEsol barriers to a mean of 0.01 eV (under 1%). The barriers' changes on switching also miss our mark. Eight are a mean of 0.7 eV (130%) from measured ones, which is worse than guessing no change. SrRuO₃'s screening length on BaTiO₃ is 2.1 and 3.4 times two measured ones. An electrode twice as thick moved two stacks' changes by 0.05 eV (14 and 10%). The four built-in voltages that we checked against measurements were a mean of 1.3 V (about 190%) off, and two had the wrong sign. These energies have no measured values to be checked against. Faces of nearly the same energy can have very different barriers, and the search can miss a lower one. Between HfO₂, Hf₀.₅Zr₀.₅O₂ and ZrO₂ on one electrode, beyond the usual shift between those films, 30% of the barriers differed by over 0.25 eV (14% of their mean), and the worst by 2.5 eV, which can reverse the change on switching. So such a difference may come from the face that was found, and not from the film or electrode.", "numerical_checks": {"polarised_upwards": "The relaxation took 8 DFT points, and left a largest force of 0.014 eV/Å. With the faces' tails fitted, r²SCAN+rVV10's voltage across the film, as the top's barrier less the bottom's, is 0.32 V, where a plain line gives 0.31. A single point with spin ended with no moment over 0.05 µB. A finer k-mesh moves PBEsol's barriers by up to 0.015 eV (0.4% of its gap), and the voltage across the film from 0.317 to 0.302 V (by 5%).", "polarised_downwards": "The relaxation took 11 DFT points, and left a largest force of 0.022 eV/Å. With the faces' tails fitted, r²SCAN+rVV10's voltage across the film, as the top's barrier less the bottom's, is 0.87 V, where a plain line gives 0.94. A single point with spin ended with no moment over 0.05 µB. A finer k-mesh moves PBEsol's barriers by up to 0.010 eV (0.2% of its gap), and the voltage across the film from 0.816 to 0.801 V (by 2%)."}, "doubts": ["Some of these results are doubtful; see the notes after them."], "the_film's_bulk": {"lattice": "stress-free", "atoms_in_its_cell": 12, "that_cell's_r²SCAN+rVV10_edges_A": [5.245, 5.035, 5.057], "angles_deg": [90.0, 90.0, 90.0], "gaps_eV": {"r²SCAN+rVV10": 4.59, "PBEsol": 4.03, "LDA": 3.97, "RPBE": 4.14, "TASK": 5.33, "HSE06": 5.75}, "the_polar_phase's_r²SCAN+rVV10_polarisation_across_the_film_uC_per_cm2": 54.7, "its_PBEsol_optical_permittivity": 5.22}, "the_electrodes": {"crystal": "bcc W", "face": "W(110)", "r²SCAN+rVV10_bulk_a_b_c_A": [3.153, 3.153, 3.153], "principal_strains_to_fit_the_film_percent": [2.1, 0.3], "atomic_planes": 5, "atoms_in_its_first_plane": {"W": 11}}, "on_switching": {"about": "Each polarity has its own lowest interfaces, so these include any change in their bonding or registry, which a real electrode may not follow. The effective screening length is ε₀ times the barrier's change over the displacement field's, and is negative where that bonding outweighs the imperfect screening.", "the_bottom_electrode": {"electron_barrier_with_the_polarisation_pointing_away_less_towards_it_eV": {"r²SCAN+rVV10": -0.49, "PBEsol": -0.43, "LDA": -0.42, "RPBE": -0.45, "the_methods_agree_in_sign": "yes", "PBEsol_on_a_finer_k-mesh": -0.42}, "r²SCAN+rVV10_effective_screening_length_A": -0.042}, "the_top_electrode": {"electron_barrier_with_the_polarisation_pointing_away_less_towards_it_eV": {"r²SCAN+rVV10": 1.04, "PBEsol": 0.93, "LDA": 0.92, "RPBE": 0.94, "the_methods_agree_in_sign": "yes", "PBEsol_on_a_finer_k-mesh": 0.92}, "r²SCAN+rVV10_effective_screening_length_A": 0.09}, "built-in_voltage_as_the_top's_electron_barrier_less_the_bottom's_interpolated_to_no_displacement_field_V": {"r²SCAN+rVV10": 0.64, "PBEsol": 0.6, "LDA": 0.6, "RPBE": 0.61, "the_methods_agree_in_sign": "yes"}, "mean_of_the_two_electron_barriers_upwards_less_downwards_eV": {"r²SCAN+rVV10": -0.76, "PBEsol": -0.68, "LDA": -0.67, "RPBE": -0.69, "the_methods_agree_in_sign": "yes"}, "energy_polarised_upwards_less_downwards_J_per_m2": {"r²SCAN+rVV10": -1.23, "PBEsol": -1.22, "LDA": -1.27, "RPBE": -1.05, "the_methods_agree_in_sign": "yes", "PBEsol_on_a_finer_k-mesh": -1.21}, "r²SCAN+rVV10_voltage_on_the_top_electrode_that_would_make_both_equally_stable_to_first_order_V": 1.21}, "what_the_change_does": {"about": "These are against the same capacitor with no change. The changed face was searched afresh, so they include any change in its reconstruction or registry, which can outweigh a small change's own effect.", "without_the_change": "It stays polar, with 107% of the bulk's polarisation across its middle.", "polarised_upwards": {"outcome": "It stays polar, with 105% of the bulk's polarisation across its middle.", "shift_of_the_top's_electron_barrier_eV": {"r²SCAN+rVV10": -0.17, "PBEsol": -0.11, "LDA": -0.11, "RPBE": -0.12, "the_methods_agree_in_sign": "yes"}}, "polarised_downwards": {"outcome": "It stays polar, with 84% of the bulk's polarisation across its middle.", "shift_of_the_top's_electron_barrier_eV": {"r²SCAN+rVV10": 1.35, "PBEsol": 1.26, "LDA": 1.25, "RPBE": 1.27, "the_methods_agree_in_sign": "yes"}}}, "polarised_upwards": {"outcome": "It stays polar, with 105% of the bulk's polarisation across its middle.", "between_the_outermost_cation_planes_A": 17.37, "barriers_at_the_bottom_and_top_eV": {"HSE06's edges on r²SCAN+rVV10's line-up": {"for_electrons": [1.97, 2.29], "for_holes": [3.79, 3.46]}, "r²SCAN+rVV10": {"for_electrons": [1.55, 1.87], "for_holes": [3.05, 2.73]}, "PBEsol": {"for_electrons": [1.31, 1.63], "for_holes": [2.72, 2.4]}, "LDA": {"for_electrons": [1.26, 1.58], "for_holes": [2.72, 2.4]}, "RPBE": {"for_electrons": [1.37, 1.7], "for_holes": [2.77, 2.45]}, "PBEsol_on_a_finer_k-mesh": {"for_electrons": [1.33, 1.63], "for_holes": [2.7, 2.4]}}, "upward_field_in_the_film_MV_per_cm": {"r²SCAN+rVV10": 1.9, "PBEsol": 1.8, "LDA": 1.8, "RPBE": 1.9}, "r²SCAN+rVV10_in_the_middle": {"upward_polarisation_of_its_structure_at_no_field_uC_per_cm2": 57.4, "upward_displacement_field_uC_per_cm2": 58.2, "strain_across_the_film_percent": -0.1}, "r²SCAN+rVV10_cation_planes_from_the_bottom": {"height_A": [0.0, 2.5, 5.04, 7.56, 10.09, 12.62, 15.15, 17.37], "cations'_offset_above_their_layer's_anions_A": [null, 0.29, 0.3, 0.3, 0.3, 0.3, 0.3, null], "that_offset_in_the_bulk_A": [0.29, 0.29, 0.29, 0.29, 0.29, 0.29, 0.29, 0.29], "states_at_the_Fermi_level_per_eV_and_cation": [0.11, 0.0056, 0.00032, 2.7e-05, 6.2e-05, 0.00082, 0.0086, 0.071], "cations'_mean_Bader_charge_e": [2.45, 2.67, 2.67, 2.68, 2.67, 2.67, 2.67, 1.07]}, "r²SCAN+rVV10_interfaces": {"bottom": {"outermost_cations_to_the_electrode's_first_plane_A": 2.8, "that_plane's_buckling_A": 0.25, "outermost_non-metals'_heights_beyond_those_cations_A": {"O": [1.14, 1.21, 1.23, 1.38, 1.38, 1.48]}, "contacts_from_the_film_to_the_electrode": [{"pair": "O–W", "per_nm2": 18.9, "shortest_and_mean_A": [2.07, 2.18]}, {"pair": "Zr–W", "per_nm2": 13.9, "shortest_and_mean_A": [2.94, 3.41]}, {"pair": "Hf–W", "per_nm2": 15.1, "shortest_and_mean_A": [2.94, 3.52]}], "Bader_charge_of_the_electrode's_nearer_half_e_per_nm2": 3.26, "outermost_non-metals'_mean_Bader_charges_e": {"O": -1.26}, "search": "PET-MAD relaxed 192 structures, and DFT tried 4. In J/m² over the chosen one they had 0.00, 0.04, 0.20, 0.16 in r²SCAN+rVV10, roughly, and 0.00, 0.04, 0.13, 0.14 on PET-MAD."}, "top": {"outermost_cations_to_the_electrode's_first_plane_A": 2.33, "that_plane's_buckling_A": 0.29, "outermost_non-metals'_heights_beyond_those_cations_A": {"O": [1.08, 1.1, 1.12]}, "contacts_from_the_film_to_the_electrode": [{"pair": "O–W", "per_nm2": 11.4, "shortest_and_mean_A": [2.0, 2.09]}, {"pair": "Ga–W", "per_nm2": 21.5, "shortest_and_mean_A": [2.51, 2.89]}], "this_face_has_reacted": "The electrode took 3 of the film's O in each cell, against 6 of its cations in a plane.", "Bader_charge_of_the_electrode's_nearer_half_e_per_nm2": 3.61, "outermost_non-metals'_mean_Bader_charges_e": {"O": -1.1}, "search": "PET-MAD relaxed 192 structures, and DFT tried 4. In J/m² over the chosen one they had 0.00, 0.15, 0.06, 0.10 in r²SCAN+rVV10, roughly, and 0.00, 0.02, 0.06, 0.07 on PET-MAD."}}, "r²SCAN+rVV10_structure": {"formula": "O93Hf21Zr21Ga6W55", "cell_A": [[5.245, 0.0, 0.0], [0.005, 15.105, 0.0], [-2.306, 3.138, 31.286]], "only_these_atoms_are_printed": "those from 0.7 Å inside the outermost cations' planes to 3.7 Å outside", "atoms_x_y_z_A": "W 3.42 3.06 -2.93; W 0.66 4.57 -2.91; W 2.13 11.36 -2.89; W 3.88 0.50 -2.86; W 4.95 10.05 -2.84; W 0.98 1.78 -2.75; W 1.54 14.27 -2.74; W 2.46 8.52 -2.74; W 2.99 5.82 -2.72; W 0.03 7.14 -2.70; W 4.40 12.69 -2.68; O 1.37 9.99 -1.48; O 4.21 8.72 -1.38; O 3.36 14.22 -1.38; O 0.68 3.35 -1.23; O 3.30 4.24 -1.21; O 0.58 13.39 -1.14; Hf 5.04 4.92 -0.04; Zr 2.43 12.67 -0.04; Zr 2.40 2.61 -0.03; Hf 5.06 15.05 -0.01; Zr 2.53 7.54 0.03; Hf 5.10 10.03 0.10; O 0.76 6.62 0.62; O 3.39 11.00 0.67; O 3.38 0.94 0.68; Ga 0.12 2.87 17.31; Ga 2.69 9.83 17.33; Ga 0.17 7.47 17.36; Ga 0.29 12.76 17.36; Ga 2.85 14.84 17.37; Ga 2.41 5.33 17.47; O 2.74 2.20 18.45; O 0.26 0.70 18.47; O 4.87 10.39 18.49; W 1.15 6.38 19.54; W 1.75 3.59 19.63; W 4.53 2.20 19.65; W 4.09 5.00 19.68; W 0.69 9.10 19.68; W 2.02 0.77 19.70; W 3.51 7.65 19.72; W 3.10 10.45 19.73; W 0.25 11.86 19.77; W 2.55 13.17 19.78; W 4.92 14.46 19.83"}}, "polarised_downwards": {"outcome": "It stays polar, with 84% of the bulk's polarisation across its middle.", "between_the_outermost_cation_planes_A": 17.49, "barriers_at_the_bottom_and_top_eV": {"HSE06's edges on r²SCAN+rVV10's line-up": {"for_electrons": [2.46, 3.33], "for_holes": [3.31, 2.44]}, "r²SCAN+rVV10": {"for_electrons": [2.04, 2.91], "for_holes": [2.58, 1.7]}, "PBEsol": {"for_electrons": [1.74, 2.56], "for_holes": [2.3, 1.49]}, "LDA": {"for_electrons": [1.68, 2.5], "for_holes": [2.31, 1.49]}, "RPBE": {"for_electrons": [1.82, 2.64], "for_holes": [2.34, 1.52]}, "PBEsol_on_a_finer_k-mesh": {"for_electrons": [1.75, 2.55], "for_holes": [2.3, 1.49]}}, "upward_field_in_the_film_MV_per_cm": {"r²SCAN+rVV10": 5.0, "PBEsol": 4.7, "LDA": 4.7, "RPBE": 4.7}, "r²SCAN+rVV10_in_the_middle": {"upward_polarisation_of_its_structure_at_no_field_uC_per_cm2": -46.1, "upward_displacement_field_uC_per_cm2": -43.8, "strain_across_the_film_percent": 0.1}, "r²SCAN+rVV10_cation_planes_from_the_bottom": {"height_A": [0.0, 2.5, 5.02, 7.55, 10.08, 12.62, 15.15, 17.49], "cations'_offset_above_their_layer's_anions_A": [null, -0.26, -0.26, -0.26, -0.25, -0.24, -0.28, null], "that_offset_in_the_bulk_A": [-0.29, -0.29, -0.29, -0.29, -0.29, -0.29, -0.29, -0.29], "states_at_the_Fermi_level_per_eV_and_cation": [0.22, 0.0093, 0.00067, 5.4e-05, 4e-05, 0.00052, 0.0063, 0.056], "cations'_mean_Bader_charge_e": [2.33, 2.67, 2.68, 2.68, 2.68, 2.68, 2.67, 1.48]}, "r²SCAN+rVV10_interfaces": {"bottom": {"outermost_cations_to_the_electrode's_first_plane_A": 2.6, "that_plane's_buckling_A": 0.34, "outermost_non-metals'_heights_beyond_those_cations_A": {"O": [0.38, 0.42, 0.48, 0.52, 0.57, 0.96]}, "contacts_from_the_film_to_the_electrode": [{"pair": "O–W", "per_nm2": 8.8, "shortest_and_mean_A": [2.01, 2.07]}, {"pair": "Zr–W", "per_nm2": 15.1, "shortest_and_mean_A": [2.86, 3.29]}, {"pair": "Hf–W", "per_nm2": 13.9, "shortest_and_mean_A": [2.89, 3.28]}], "Bader_charge_of_the_electrode's_nearer_half_e_per_nm2": 0.13, "outermost_non-metals'_mean_Bader_charges_e": {"O": -1.26}, "search": "PET-MAD relaxed 192 structures, and DFT tried 4. In J/m² over the chosen one they had 0.00, 0.08, 0.11, 0.12 in r²SCAN+rVV10, roughly, and 0.00, 0.07, 0.09, 0.11 on PET-MAD."}, "top": {"outermost_cations_to_the_electrode's_first_plane_A": 2.64, "that_plane's_buckling_A": 0.38, "outermost_non-metals'_heights_beyond_those_cations_A": {"O": [1.45, 1.47, 1.51]}, "contacts_from_the_film_to_the_electrode": [{"pair": "O–W", "per_nm2": 12.6, "shortest_and_mean_A": [1.84, 2.07]}, {"pair": "Ga–W", "per_nm2": 15.1, "shortest_and_mean_A": [2.63, 3.02]}], "the_film_is_reconstructed_here": "Its atoms under the outermost cations lie up to 1.1 Å from the bulk's sites.", "this_face_has_reacted": "The electrode took 1 of the film's O in each cell, against 6 of its cations in a plane.", "Bader_charge_of_the_electrode's_nearer_half_e_per_nm2": 4.33, "outermost_non-metals'_mean_Bader_charges_e": {"O": -1.15}, "search": "PET-MAD relaxed 192 structures, and DFT tried 4. In J/m² over the chosen one they had 0.00, 0.16, 0.21, 0.28 in r²SCAN+rVV10, roughly, and 0.00, 0.11, 0.12, 0.20 on PET-MAD."}}, "r²SCAN+rVV10_structure": {"formula": "O93Ga6Hf21Zr21W55", "cell_A": [[5.245, 0.0, 0.0], [0.005, 15.105, 0.0], [-1.862, -5.658, 31.534]], "only_these_atoms_are_printed": "those from 0.7 Å inside the outermost cations' planes to 3.7 Å outside", "atoms_x_y_z_A": "W 4.91 6.95 -2.79; W 2.59 5.62 -2.77; W 1.54 11.09 -2.66; W 0.71 1.47 -2.63; W 3.63 0.12 -2.62; W 3.85 12.44 -2.61; W 1.12 13.83 -2.61; W 1.97 8.31 -2.53; W 4.45 9.75 -2.47; W 0.28 4.31 -2.46; W 3.04 2.83 -2.45; O 3.71 13.86 -0.96; O 1.09 13.89 -0.57; O 1.84 8.27 -0.52; O 4.41 9.44 -0.48; O 0.43 4.29 -0.42; O 3.05 3.03 -0.38; Zr 2.34 0.26 -0.08; Zr 2.47 10.15 -0.01; Hf 5.00 2.43 -0.01; Zr 2.42 4.96 0.01; Hf 5.03 12.50 0.03; Hf 5.16 7.61 0.05; O 4.12 13.48 16.79; O 1.77 9.05 16.82; O 1.50 14.24 16.94; O 2.01 4.02 17.00; Ga 5.01 0.01 17.13; Ga 0.28 10.13 17.22; Ga 2.30 7.40 17.58; Ga 2.47 12.81 17.61; Ga 3.25 2.79 17.68; Ga 0.45 4.85 17.72; O 4.63 8.58 18.05; O 4.22 15.10 18.93; O 1.24 1.36 18.96; O 0.49 10.82 19.00; W 4.43 8.11 19.82; W 3.05 1.43 20.05; W 0.28 2.79 20.11; W 2.10 6.86 20.15; W 2.66 4.16 20.17; W 5.01 5.46 20.18; W 3.51 13.59 20.18; W 1.23 12.34 20.19; W 0.65 15.00 20.20; W 4.00 10.90 20.20; W 1.69 9.53 20.20"}}, "notes_on_the_results": {"doubts": ["With the film polarised upwards, the top face reacted in the search and isn't abrupt, as the electrode took 3 of the film's O in each cell, against 6 of its cations in a plane.", "With the film polarised downwards, the top face reacted in the search and isn't abrupt, as the electrode took 1 of the film's O in each cell, against 6 of its cations in a plane."]}, "run_times": ["r²SCAN+rVV10 relaxation of the film's bulk crystal in VASP (12 atoms): 974 s on 32 vCPUs (AMD EPYC).", "r²SCAN+rVV10, PBEsol, LDA, RPBE, TASK band edges of the film's bulk crystal in VASP (12 atoms): 110 s on 32 vCPUs (AMD EPYC).", "HSE06 band edges of the film's bulk crystal in VASP (12 atoms): 2,856 s on 32 vCPUs (AMD EPYC).", "r²SCAN+rVV10 Berry phases and PBEsol optical permittivity of the film's bulk crystal in VASP (12 atoms): 1,084 s on 32 vCPUs (AMD EPYC).", "r²SCAN+rVV10 relaxation of an electrode's bulk crystal in VASP (2 atoms): 181 s on 16 vCPUs (AMD EPYC).", "search for an interface's structure with the learned potential PET-MAD, 4 runs (124 to 127 atoms): 578 to 958 s each on 32 vCPUs (AMD EPYC, Intel Xeon).", "first relaxation of a capacitor with the learned potential PET-MAD, 18 runs (160 to 199 atoms): 20 to 67 s each on 8 vCPUs (AMD EPYC, Intel Xeon).", "r²SCAN+rVV10 relaxation of a capacitor in VASP, with steps from PET-MAD, 19 runs (160 to 199 atoms): 1,349 to 7,290 s each on 32 vCPUs (AMD EPYC, Intel Xeon).", "r²SCAN+rVV10 single point of a capacitor in VASP, with Bader charges by critic2, 3 runs (196 to 199 atoms): 1,527 to 2,313 s each on 32 vCPUs (AMD EPYC).", "PBEsol, LDA, RPBE single points of a capacitor in VASP, 3 runs (196 to 199 atoms): 1,194 to 1,621 s each on 32 vCPUs (AMD EPYC, Intel Xeon).", "PBEsol single point of a capacitor in VASP, 3 runs (196 to 199 atoms): 1,733 to 2,415 s each on 32 vCPUs (AMD EPYC, Intel Xeon).", "r²SCAN+rVV10 single point of a capacitor with spin in VASP, 3 runs (196 to 199 atoms): 2,469 to 3,777 s each on 32 vCPUs (AMD EPYC).", "single points of a capacitor in VASP, with no result, 2 runs: 1,827 to 1,830 s each on 32 vCPUs (Intel Xeon).", "r²SCAN+rVV10 band edges and Berry phase of a crystal that repeats the film's middle in VASP, 3 runs (12 atoms): 71 to 107 s each on 32 vCPUs (AMD EPYC, Intel Xeon).", "tighter r²SCAN+rVV10 single point of a capacitor with spin in VASP (199 atoms): 4,264 s on 32 vCPUs (AMD EPYC).", "TASK single point of a capacitor in VASP (199 atoms): 2,053 s on 32 vCPUs (AMD EPYC)."]}